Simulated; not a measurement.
{"formula": "Ho3YN4", "space_group": "Pm-3m", "property": "relaxed structure and formation energy", "method": {"name": "r²SCAN", "program": "our DFT code", "known_error": "On compounds of trivalent lanthanides with 4f in the core in our tests, it missed measured volumes by 1.5% and five formation enthalpies by 0.1 eV per atom on average. Its competing phases and elements may have used any of our builds. Put on one zero, their energies agreed within 0.13 meV per atom in nine of ten, but about one magnetic run in fifty ended in another state."}, "notes": ["A learned potential took the relaxation's first steps, and DFT finished it. No distortion of lower symmetry was looked for, except any that an order of spins or orbitals brings, so the crystal may be unstable against one.", "The hull is built from a list of measured and predicted phases of these elements, in the same method. Most of those were relaxed by a learned potential and then loosely by DFT, which in a few left the potential's cell as it was.", "A label such as N1 counts that element's sites, in the structure's order.", "Our list of phases has no other structure of this formula, so none was compared.", "Ho is calculated as trivalent, with its 4f electrons held in the core, so their moment and levels are left out. Its PAW file is pslibrary's, regenerated with an added f projector that was set by agreement with VASP.", "Holding 4f in the core leaves false steps in formation energy from one lanthanide to the next. The energy above the hull mostly cancels these steps. A frozen 4f shell overstates the lanthanides' contraction. In our r²SCAN tests against measured cells, insulators' volumes were typically 2% too large with Pr or Nd and 1 to 2% too small with Dy to Tm, against 0.5% too large with Y, La or Lu."], "caution": "Some of these results are doubtful; see the notes after them.", "values": {"formation_energy_eV_per_atom": -2.02, "energy_above_hull_meV_per_atom": 2, "band_gap_eV": 0.46, "gap_is_direct": true, "least_direct_gap_eV": 0.46, "density_g_per_cm3": 9.24, "volume_Å3_per_atom": 14.37, "magnetic_order_without_4f_moments": "none", "dimensions_of_bonding": 3, "is_polar": false, "nearest_neighbours_Å": {"Ho–N": 2.43, "Y–N": 2.43}, "neighbours": {"Ho": "6 N at 2.43 Å, 8 Ho at 3.44 Å and 4 Y at 3.44 Å [HoN₆ octahedron]", "Y": "6 N at 2.43 Å and 12 Ho at 3.44 Å [YN₆ octahedron]", "N1": "6 Ho at 2.43 Å", "N2": "4 Ho at 2.43 Å and 2 Y at 2.43 Å"}, "lowest_mixture_of_other_formulas": [{"formula": "HoN", "space_group": "Fm-3m", "share_of_atoms": 0.75, "formation_energy_eV_per_atom": -2.043, "structure_is_from": "the Materials Project"}, {"formula": "YN", "space_group": "Fm-3m", "share_of_atoms": 0.25, "formation_energy_eV_per_atom": -1.959, "structure_is_from": "the Materials Project"}], "energy_above_that_mixture_meV_per_atom": 2}, "structure": {"cell": {"a": 4.863}, "sites": [["Ho", "3c", 0, 0.5, 0.5], ["Y", "1a", 0, 0, 0], ["N", "1b", 0.5, 0.5, 0.5], ["N", "3d", 0.5, 0, 0]], "relaxed_in": "r²SCAN", "before_relaxation": {"source": "a calculated one from the Alexandria database", "space_group": "Pm-3m", "cell": {"a": 4.889}, "sites": [["Ho", "3c", 0, 0.5, 0.5], ["Y", "1a", 0, 0, 0], ["N", "1b", 0.5, 0.5, 0.5], ["N", "3d", 0.5, 0, 0]]}}, "notes_on_the_results": {"notes": ["With a gap as narrow as this crystal's, r²SCAN can put the wrong valley lowest, as it does in Ge.", "Through its 6 N, Ho shares edges with 8 Ho and 4 Y, and corners with 6 Ho (Ho–N–Ho 180°). Through its 6 N, Y shares edges with 12 Ho, and corners with 6 Y (Y–N–Y 180°).", "The formation energy is relative to hcp Ho (taken without spin, though weak 5d moments would lower that metal by about 20 meV per atom in r²SCAN with 4f frozen), hcp Y (ferromagnetic in r²SCAN, unlike the real metal; the moments lower that metal by about 40 meV per Y atom) and N₂ molecules.", "No moments survive from a start with parallel spins.", "The band gap is direct, at Γ.", "In r²SCAN, a gap as narrow as this crystal's is often half the real one, or less."]}, "run_times": {"relaxation_and_ground_state": ["The learned potential PET-OMat, first guess at the structure, which DFT may not use (8 atoms): 12 s on 4 vCPUs (AMD EPYC).", "Our DFT code, r²SCAN single point, 3 runs (8 atoms): from 6 s (500 k-points) to 8 s (5×5×5 k-mesh, spin-polarised) on 4 vCPUs (Intel Xeon), summing to 21 s.", "Our DFT code, r²SCAN relaxation (8 atoms, 256 k-points, 5 steps): 21 s on 4 vCPUs (Intel Xeon).", "Our DFT code, r²SCAN single point with band energies, 2 runs (8 atoms, 256 k-points): 6 s (bands at 3 k-points) and 10 s (bands at 72 k-points) on 4 vCPUs (Intel Xeon).", "Together these used 4.7 vCPU-minutes."]}}